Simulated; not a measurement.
{"formula": "Ta5Mo4Pt", "space_group": "P4/mmm", "property": "relaxed structure and formation energy", "method": {"name": "r²SCAN", "program": "dft", "known_error": "On alloys and other crystals with few anions or none in our tests, it missed measured formation enthalpies by 0.05 eV per atom and volumes by 1.5% on average. Its competing phases and elements may have used any of our builds. Put on one zero, their energies agreed within 0.13 meV per atom in nine of ten, but about one magnetic run in fifty ended in another state."}, "notes": ["A learned potential took the relaxation's first steps, and DFT finished it. No distortion of lower symmetry was looked for, except any that an order of spins or orbitals brings, so the crystal may be unstable against one.", "The values with spin–orbit coupling rest on a further run, with no atom moved. All the others leave it out.", "The hull is built from a list of measured and predicted phases of these elements, in the same method. Most of those were relaxed by a learned potential and then loosely by DFT, which in a few left the potential's cell as it was.", "In our tests the cohesive energies of 22 transition metals missed by 0.4 eV per atom on average, and a compound carries its elements' errors in proportion.", "The states at the Fermi level are averaged over about 0.1 eV.", "A label such as Ta1 counts that element's sites, in the structure's order.", "The formation energy is relative to bcc Ta, bcc Mo and fcc Pt.", "Our list of phases has no other structure of this formula, so none was compared."], "structure": {"cell": {"a": 3.241, "c": 15.893}, "sites": [["Ta", "1a", 0, 0, 0], ["Ta", "2g", 0, 0, 0.2011], ["Ta", "2g", 0, 0, 0.397], ["Mo", "2h", 0.5, 0.5, 0.1006], ["Mo", "2h", 0.5, 0.5, 0.3037], ["Pt", "1d", 0.5, 0.5, 0.5]], "relaxed_in": "r²SCAN", "before_relaxation": {"source": "a calculated one from the Alexandria database", "space_group": "P4/mmm", "cell": {"a": 3.257, "c": 15.948}, "sites": [["Ta", "1a", 0, 0, 0], ["Ta", "2g", 0, 0, 0.2011], ["Ta", "2g", 0, 0, 0.3971], ["Mo", "2h", 0.5, 0.5, 0.1007], ["Mo", "2h", 0.5, 0.5, 0.3036], ["Pt", "1d", 0.5, 0.5, 0.5]]}}, "values": {"formation_energy_eV_per_atom": -0.284, "energy_above_hull_meV_per_atom": 44, "cohesive_energy_eV_per_atom": 7.08, "band_gap_eV": 0.0, "states_at_fermi_level_per_eV_per_atom": 0.55, "unenhanced_sommerfeld_coefficient_mJ_per_K2_per_mol_of_atoms": 1.3, "density_g_per_cm3": 14.76, "volume_Å3_per_atom": 16.7, "magnetic_order": "none", "formation_energy_with_spin_orbit_eV_per_atom": -0.29, "band_gap_with_spin_orbit_eV": 0.0, "states_at_fermi_level_with_spin_orbit_per_eV_per_atom": 0.54, "dimensions_of_bonding": 3, "is_polar": false, "nearest_neighbours_Å": {"Ta–Mo": 2.73, "Ta–Pt": 2.82}, "neighbours": {"Ta1": "8 Mo at 2.79 Å and 6 Ta (2 at 3.20 and 4 at 3.24 Å)", "Ta2": "8 Mo (4 at 2.79 and 4 at 2.81 Å) and 6 Ta (1 at 3.11, 1 at 3.20 and 4 at 3.24 Å)", "Ta3": "4 Mo at 2.73 Å, 4 Pt at 2.82 Å and 6 Ta (1 at 3.11, 4 at 3.24 and 1 at 3.27 Å)", "Mo1": "8 Ta at 2.79 Å and 6 Mo (1 at 3.20, 1 at 3.23 and 4 at 3.24 Å)", "Mo2": "8 Ta (4 at 2.73 and 4 at 2.81 Å), 1 Pt at 3.12 Å and 5 Mo (1 at 3.23 and 4 at 3.24 Å)", "Pt": "8 Ta at 2.82 Å, 2 Mo at 3.12 Å and 4 Pt at 3.24 Å"}, "lowest_mixture_of_other_formulas": [{"formula": "Ta6Mo5Pt", "space_group": "Immm", "share_of_atoms": 0.96, "formation_energy_eV_per_atom": -0.313, "structure_is_from": "Alexandria"}, {"formula": "TaPt", "space_group": "P4/mmm", "share_of_atoms": 0.04, "formation_energy_eV_per_atom": -0.69, "structure_is_by_analogy": true}], "energy_above_that_mixture_meV_per_atom": 44}, "notes_on_the_results": {"notes": ["No lower state came from starting with parallel or opposed spins."]}, "run_times": {"relaxation_and_ground_state": ["The learned potential PET-MAD, first guess at the structure, which DFT may not use (10 atoms): 12 s on 4 vCPUs (AMD EPYC).", "r²SCAN single point, 7 runs (10 atoms): from 12 s (256 k-points, light settings) to 28 s (256 k-points, spin-polarised, light settings) on 4 vCPUs, summing to 2.1 min.", "r²SCAN single point, 4 runs (20 atoms, 128 k-points, spin-polarised, light settings): 12 to 18 s each on 16 vCPUs (AMD EPYC), summing to 61 s.", "r²SCAN relaxation (10 atoms, 256 k-points, 5 steps): 9 s on 16 vCPUs (AMD EPYC).", "r²SCAN single point with band energies (10 atoms, 288 k-points, bands at 141 k-points): 12 s on 16 vCPUs (AMD EPYC).", "r²SCAN single point with density of states (10 atoms, 162 k-points, 1,296-point k-mesh for the density of states): 30 s on 4 vCPUs (Intel Xeon).", "r²SCAN+SOC single point with density of states (10 atoms, 162 k-points, 1,296-point k-mesh for the density of states): 29 s on 16 vCPUs (AMD EPYC).", "Together these used 41 vCPU-minutes."]}}